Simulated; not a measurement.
{"molecule": "HfCl4(NMe3)", "what": "The cross section and rate for the ionisation of tetrachloro(trimethylamine)hafnium by electrons, with its polarisability, in the gas", "formula": "C3H9Cl4HfN", "ligands": {"NMe3": "trimethylamine"}, "about": "Each species is calculated as one molecule in vacuum, in its lowest form found. Molecules are chosen to fill series, and some have never been made.", "series": ["The ions of MCl4(NMe3), in the gas", "The ions of Hf(NMe3)X4, in the gas", "The ions of HfCl4L (L neutral), in the gas"], "method": {"structure": "The lowest form found of the neutral, a singlet, from starts that the learned potential OrbMol-v2 proposed. It was relaxed in ωB97X-D3(BJ), in PySCF.", "cross_section": "The binary-encounter-Bethe (BEB) model of Kim and Rudd (Phys. Rev. A 50, 3954), a formula with no fitted constant, on the binding and kinetic energies of Hartree–Fock orbitals from PySCF 2.15.1. Those are in def2-TZVP. The level with the largest share (88%) of the orbital that ωB97X-D3(BJ)'s ion lacks is moved to ωB97M-V's vertical ionisation energy, as is any that lies above that, and the others keep Hartree–Fock's energies, which are often too deep. The rates depend strongly on those levels, so they're rougher than the peak. It's the total over all the ions that a collision gives, but leaves out excitation followed by autoionisation. Orbitals of like energies are listed together. Atoms beyond Ne have that basis uncontracted, and SBKJC core potentials, after Huo and Kim (Chem. Phys. Lett. 319, 576). Ionisation from those cores is left out.", "on_G₀W₀'s_levels": "The same sum, on ωB97X-D3(BJ)'s orbitals in that basis, with their binding energies from PySCF's G₀W₀ (density-fitted, by analytic continuation), and with no level moved. Each estimates a band of the photoelectron spectrum, without spin–orbit coupling, though beyond about 20 eV a real band often breaks up into satellites. Levels that DFT puts deeper than 40 eV only keep DFT's energies, and are marked so. A level's make-up is Löwdin's, in the free atoms' orbitals.", "dipole_and_polarisability": "ωB97M-V without its VV10 term, in PySCF, with all electrons in x2c-TZVPPall and diffuse functions. The polarisability is the electronic part alone, from the dipole in small static fields."}, "checks_against_measurements": ["On 1 measured peak cross section of a transition metal's compound, BEB on Hartree–Fock's levels is off by 0.30 Å² (2.0%), but that is too few to judge. BEB on G₀W₀'s levels is off by 9.7%.", "The rates, and the cross sections away from the peak, aren't checked.", "On 23 measured first photoelectron bands of transition metals' compounds (mostly closed shells), G₀W₀ is off by a mean of 0.25 eV (2.6%) and at most 0.7 eV, which passes the limit of 5% that was set beforehand. Their deeper levels aren't checked.", "On 16 measured polarisabilities (of hydrides, halides, three metallocenes and OsO4), ωB97M-V is off by a mean of 0.31 Å³ (3.6%), which passes the limit of 6% that was set beforehand, as do its trends. It had no case like this one, so this counts as unchecked."], "vertical_ionisation_energy_eV": {"ωB97M-V": 10.73, "PBE0-D3(BJ)": 10.25, "r²SCAN-D4": 9.89, "B2GP-PLYP-D3(BJ)": 10.68}, "Hartree–Fock_orbitals_[binding_eV,kinetic_eV,electrons]": [[11.8, 24.4, 4], [12.2, 34.6, 2, "moved to the ionisation energy"], [12.5, 23.6, 2], [13.0, 23.2, 4], [13.0, 27.7, 2], [13.3, 22.2, 4], [13.9, 26.1, 6], [14.8, 23.1, 2], [15.0, 34.7, 4], [15.3, 29.3, 2], [16.2, 27.8, 4], [18.4, 30.7, 4], [19.3, 27.0, 2], [23.5, 38.6, 2], [27.1, 36.7, 4], [28.9, 15.9, 6], [29.5, 14.6, 2], [35.1, 46.2, 2], [47.0, 43.2, 6], [83.7, 33.2, 2], [307.1, 435.9, 6], [425.6, 602.0, 2]], "BEB_cross_section_Å²": {"12 eV": 0.18, "15 eV": 2.33, "20 eV": 8.23, "30 eV": 16.6, "50 eV": 23.6, "70 eV": 25.2, "100 eV": 24.5, "200 eV": 19.4, "500 eV": 11.3, "1000 eV": 6.85}, "its_peak": {"eV": 74, "Å²": 25.2}, "BEB_rate_coefficient_for_Maxwellian_electrons_m³_per_s": {"kT = 2 eV": {"value": 3.2e-16, "with_the_methods'_highest_and_lowest_ionisation_energies": [3.2e-16, 3.7e-16]}, "kT = 3 eV": {"value": 3.5e-15, "with_the_methods'_highest_and_lowest_ionisation_energies": [3.5e-15, 3.8e-15]}, "kT = 5 eV": {"value": 2.8e-14, "with_the_methods'_highest_and_lowest_ionisation_energies": [2.8e-14, 2.9e-14]}, "kT = 10 eV": {"value": 1.6e-13, "with_the_methods'_highest_and_lowest_ionisation_energies": [1.6e-13, 1.7e-13]}}, "on_G₀W₀'s_levels": {"G₀W₀_levels_[binding_eV,kinetic_eV,electrons,make-up]": [[11.0, 24.8, 4, "98% Cl 3p"], [11.1, 37.4, 2, "42% Cl 3p, 37% N 2p"], [11.6, 24.0, 2, "98% Cl 3p"], [12.0, 26.7, 2, "76% Cl 3p"], [12.1, 23.7, 4, "91% Cl 3p"], [12.4, 22.5, 4, "79% Cl 3p"], [12.8, 26.3, 6, "76% Cl 3p"], [13.7, 23.1, 2, "81% Cl 3p"], [14.0, 34.7, 4, "46% C 2p, 27% H 1s"], [14.4, 29.8, 2, "56% C 2p, 40% H 1s"], [15.2, 28.3, 4, "59% C 2p, 33% H 1s"], [17.1, 31.6, 4, "48% C 2p, 23% H 1s"], [17.6, 26.8, 2, "46% C 2p, 24% N 2p"], [21.0, 39.5, 2, "35% H 1s, 24% C 2s"], [23.8, 15.8, 2, "89% Cl 3s"], [24.0, 37.7, 4, "46% C 2s, 29% H 1s"], [24.4, 15.6, 6, "89% Cl 3s"], [29.9, 47.0, 2, "44% N 2s, 25% C 2s"], [42.6, 43.1, 6, "98% Hf 5p", "DFT's"], [75.0, 33.7, 2, "98% Hf 5s", "DFT's"], [281.0, 435.5, 6, "99% C 1s", "DFT's"], [394.3, 601.5, 2, "100% N 1s", "DFT's"]], "BEB_cross_section_Å²": {"12 eV": 0.371, "15 eV": 3.83, "20 eV": 10.7, "30 eV": 20.1, "50 eV": 27.5, "70 eV": 28.9, "100 eV": 27.8, "200 eV": 21.7, "500 eV": 12.5, "1000 eV": 7.55}, "its_peak": {"eV": 71, "Å²": 28.9}, "BEB_rate_coefficient_for_Maxwellian_electrons_m³_per_s": {"kT = 2 eV": 5.1e-16, "kT = 3 eV": 5e-15, "kT = 5 eV": 3.6e-14, "kT = 10 eV": 2e-13}, "agreement": "Its first level, at 10.99 eV, is 2% above ωB97M-V's vertical ionisation energy without its spin–orbit shift. Its peak is 14% above that on Hartree–Fock's levels, and its rate at kT = 3 eV is 43% above theirs."}, "in_ωB97M-V": {"dipole_moment_D": 6.24, "mean_polarisability_Å³": 20.8}, "atoms_in_ωB97X-D3(BJ)_Å": "Hf 0.000 0.000 0.000; Cl -0.695 -1.198 1.906; Cl 1.736 1.150 1.080; Cl 1.376 -1.074 -1.581; Cl -1.193 1.925 -0.649; C -1.888 -0.828 -2.549; N -1.817 -1.206 -1.119; C -3.117 -0.889 -0.484; C -1.597 -2.669 -1.032; H -0.941 -1.073 -3.044; H -2.708 -1.377 -3.044; H -2.073 0.250 -2.637; H -3.929 -1.437 -0.993; H -3.309 0.189 -0.557; H -3.092 -1.180 0.573; H -1.562 -2.975 0.021; H -0.648 -2.929 -1.516; H -2.420 -3.204 -1.537", "run_times": ["ωB97X-D3(BJ) relaxations of a neutral species, with its vibrations, and its single points in four functionals and with spin–orbit coupling, and its ions at that structure, its Hartree–Fock orbitals and its dipole in small fields, in PySCF (18 atoms): 1,463 s on 16 vCPUs (AMD EPYC).", "ωB97X-D3(BJ) single points of a neutral and its cation, with the neutral's Hartree–Fock orbitals and G0W0 levels, in PySCF (18 atoms): 676 s on 16 vCPUs (AMD EPYC)."]}